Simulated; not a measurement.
{"formula": "Zn2Ge2AsP3", "space_group": "C2", "property": "dielectric response", "method": {"name": "r²SCAN perturbation theory, at 0 K", "program": "dft", "known_error": "In our tests against measurements, in r²SCAN, electronic permittivities of main-group and closed-shell compounds were typically 4% too high (65 crystals), and static ones under 20 were 4% off (85, mostly measured at room temperature)."}, "notes": ["In our tests on crystals that have gaps under 1.5 eV and no Pb or Bi, the electronic permittivity was up to 40% off.", "The indices and the reflectance, at normal incidence, hold well below the gap and above the vibrations, and the polarisability is by Clausius and Mossotti's relation. A single permittivity is a mean over directions, and the single index and the reflectance follow from the mean electronic permittivity. The principal indices are listed lowest first, and the birefringence is their spread.", "Tensors have x along a and y in the plane of a and b, and a Born tensor is that of the atom at its site's listed position, with a row for each direction of the field. An element's sites are numbered in the structure's order.", "The listed frequencies are harmonic, at Γ and transverse, with each degenerate set given once. Stability away from Γ wasn't calculated.", "The static permittivity is for a cell that keeps its shape, so it leaves out any part from a piezoelectric strain.", "The remaining notes are on the crystal's structure and ground state.", "The gap in r²SCAN is typically 20 to 30% too narrow, by our tests."], "caution": "Some of these results are doubtful; see the notes after them.", "values": {"static_permittivity": 12.8, "electronic_permittivity": 11.2, "ionic_permittivity": 1.63, "refractive_index": 3.34, "principal_refractive_indices": [3.321, 3.325, 3.372], "birefringence": 0.051, "reflectance_below_the_gap": 0.291, "electronic_polarisability_Å3_per_formula_unit": 30.2, "static_permittivity_tensor": [[13.0, 0, 0.1], [0, 12.7, 0], [0.1, 0, 12.7]], "electronic_permittivity_tensor": [[11.3, 0, 0.1], [0, 11.1, 0], [0.1, 0, 11.0]], "born_charges_e": [{"site": "Zn", "mean": 1.63, "tensor": [[1.55, -0.02, -0.09], [-0.1, 1.7, 0.09], [-0.08, -0.08, 1.63]]}, {"site": "Ge", "mean": 2.05, "tensor": [[2.12, -0.1, 0.11], [0.08, 1.99, -0.28], [0.04, 0.2, 2.05]]}, {"site": "As", "mean": -1.55, "tensor": [[-1.67, 0, 0.2], [0, -1.47, 0], [0.06, 0, -1.52]]}, {"site": "P1", "mean": -1.97, "tensor": [[-2.08, 0, -0.07], [0, -1.82, 0], [0.09, 0, -2.01]]}, {"site": "P2", "mean": -1.92, "tensor": [[-1.8, -0.05, -0.08], [0.01, -2.04, 0.05], [-0.03, -0.06, -1.91]]}], "infrared_active_frequencies_cm-1": [93, 94, 118, 121, 131, 142, 196, 200, 234, 238, 254, 261, 323, 325, 336, 337, 356, 361, 367, 374, 383], "permittivity_that_each_adds": [0.0, 0.0, 0.0, 0.0, 0.01, 0.0, 0.07, 0.03, 0.12, 0.0, 0.02, 0.06, 0.11, 0.06, 0.1, 0.36, 0.25, 0.03, 0.15, 0.1, 0.15], "other_optical_frequencies_cm-1": [], "highest_polar_longitudinal_frequency_cm-1": 393}, "structure": {"cell": {"a": 12.142, "b": 5.493, "c": 5.511, "beta": 116.76}, "sites": [["Zn", "4c", 0.1291, 0, 0.8699], ["Ge", "4c", 0.1263, 0.5134, 0.381], ["As", "2a", 0, 0.2564, 0], ["P", "2b", 0, 0.7553, 0.5], ["P", "4c", 0.2501, 0.2594, 0.7441]], "relaxed_in": "r²SCAN", "starting_structure": "a calculated one from the Open Quantum Materials Database"}, "ground_state": {"method": "r²SCAN", "program": "dft", "energy_above_hull_meV_per_atom": 4, "magnetic_order": "none"}, "notes_on_the_results": {"notes": ["The k-mesh may be coarse for the vibrations. It wasn't refined further, since a small error in their forces would change the static permittivity by under 4%.", "Of the 1.63 that the ions add to the mean permittivity, 0.36 comes from the vibration at 337 cm⁻¹ (kinetic energy 76% P and 18% Zn), 0.25 from that at 356 cm⁻¹ (72% P and 23% Ge) and 0.15 from that at 383 cm⁻¹ (79% P and 20% Ge). The lowest vibration that adds 0.1 or more is at 234 cm⁻¹ (65% As and 32% Zn), and adds 0.12. The polar vibrations' mean frequency, weighted by what each adds and taken over inverse squares, is 311 cm⁻¹. That leaves out those under 196 cm⁻¹, which together add only 0.02.", "The lowest optical vibration's kinetic energy is 54% Zn, 19% Ge, 14% As and 13% P, and the highest one's 79% P and 20% Ge."]}, "run_times": {"this_property": ["r²SCAN DFPT Γ-point phonons, permittivity and Born charges with their ground state (8 atoms, 96 k-points, 384-point k-mesh for the density and further k-points of its own for the field's response): 97 s on 16 vCPUs (AMD EPYC)."]}}